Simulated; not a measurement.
{"formula": "FrCmSe2", "space_group": "R-3m", "property": "relaxed structure and formation energy", "method": {"name": "r²SCAN+rVV10", "program": "dft", "known_error": "On compounds of Pa to Cm in our tests, with or without rVV10, it missed over 50 measured formation enthalpies by 0.07 to 0.08 eV per atom and 147 volumes by 2.2% on average."}, "notes": ["DFT took every step of the relaxation. No distortion of lower symmetry was looked for, except any that an order of spins or orbitals brings, so the crystal may be unstable against one.", "The values with spin–orbit coupling rest on a further run, with no atom moved and the spins started along c. All the others leave it out. With Pa to Cm we haven't tested the coupling's effect on the formation energy against measurement, and it can differ much between functionals and between programs.", "The hull is built from a list of measured and predicted phases of these elements, in the same method. Most of those were relaxed by a learned potential and then loosely by DFT, which in a few left the potential's cell as it was.", "The density takes Cm's mass number as 247.", "Nearly all the compounds of Cm and Fr from which the hull is built are copies of like elements' compounds, so a missing competing phase is likelier than usual.", "Francium and curium have no stable isotopes, so this crystal is radioactive.", "Its gap is called direct or indirect in the zone of the magnetic cell, which is twice as large as the crystal's primitive cell and folds its bands.", "The gap in r²SCAN+rVV10 is typically 20 to 30% too narrow, by our tests.", "With spin–orbit coupling a gap in r²SCAN+rVV10 is usually too narrow, so it needn't be nearer the real one than the gap without.", "r²SCAN+rVV10 can choose the wrong magnetic order, or give one to a crystal that really has none."], "caution": "Some of these results are doubtful; see the notes after them.", "values": {"formation_energy_eV_per_atom": -1.895, "energy_above_hull_meV_per_atom": 0, "band_gap_eV": 2.1, "gap_is_direct": false, "least_direct_gap_eV": 2.15, "density_g_per_cm3": 7.64, "volume_Å3_per_atom": 34.13, "magnetic_order": "antiferromagnetic", "kind_of_order_is_decided_in_this_method": true, "net_moment_μB_per_formula_unit": 0.0, "formation_energy_with_spin_orbit_eV_per_atom": -1.881, "band_gap_with_spin_orbit_eV": 1.91, "dimensions_of_bonding": 3, "is_polar": false, "nearest_neighbours_Å": {"Cm–Se": 2.94, "Fr–Se": 3.65}, "neighbours": {"Fr": "6 Se at 3.65 Å", "Cm": "6 Se at 2.94 Å [CmSe₆ octahedron, angles 86 to 94°]", "Se": "3 Cm at 2.94 Å and 3 Fr at 3.65 Å"}, "lowest_mixture_of_other_formulas": [{"formula": "Fr3Cm7Se12", "space_group": "Pmn2_1", "share_of_atoms": 0.786, "formation_energy_eV_per_atom": -1.97, "structure_is_by_analogy": true}, {"formula": "Fr2Se", "space_group": "Pnma", "share_of_atoms": 0.214, "formation_energy_eV_per_atom": -1.234, "structure_is_by_analogy": true}], "energy_above_that_mixture_meV_per_atom": -83}, "structure": {"cell": {"a": 4.308, "c": 25.478}, "sites": [["Fr", "3a", 0, 0, 0], ["Cm", "3b", 0, 0, 0.5], ["Se", "6c", 0, 0, 0.2285]], "relaxed_in": "r²SCAN+rVV10", "before_relaxation": {"source": "a guess, made by putting other elements into another crystal's structure, with its cell estimated from like compounds, by learned potentials and a fit to DFT's volumes", "space_group": "R-3m", "cell": {"a": 4.386, "c": 25.321}, "sites": [["Fr", "3a", 0, 0, 0], ["Cm", "3b", 0, 0, 0.5], ["Se", "6c", 0, 0, 0.2293]]}}, "notes_on_the_results": {"notes": ["Through its 6 Se, Cm shares edges with 6 Cm. That count leaves out Fr.", "The formation energy is relative to bcc Fr (a calculated form, as the solid has never been made), antiferromagnetic distorted double hcp Cm and trigonal Se.", "Another structure of this formula, one built by analogy with a form of CsGdS₂, in space group P6_3/mmc, lies 2 meV per atom below the crystal, which counts as a tie, and has nearly the same volume.", "The relaxed crystal is itself among the listed phases, one built by analogy with a form of RbSmSe₂."]}, "run_times": {"relaxation_and_ground_state": ["r²SCAN+rVV10 single point, 11 runs (spin-polarised): from 13 s (4 atoms, 128 k-points, light settings) to 43 s (16 atoms, 16 k-points, light settings) on 4 vCPUs (AMD EPYC), summing to 4.3 min.", "r²SCAN+rVV10 single point (8 atoms, 196 k-points, spin-polarised): 14 s on 16 vCPUs (AMD EPYC).", "r²SCAN+rVV10 relaxation (4 atoms, 81 k-points, spin-polarised, 6 steps): 52 s on 4 vCPUs (AMD EPYC).", "r²SCAN+rVV10 single point with band energies, 2 runs (8 atoms, 196 k-points, spin-polarised): 26 s (bands at 25 k-points) and 38 s (bands at 85 k-points) on 16 vCPUs (Intel Xeon).", "r²SCAN+rVV10 single point with band energies (8 atoms, 25 k-points, bands at 11 k-points, spin-polarised): 29 s on 4 vCPUs (AMD EPYC).", "r²SCAN+rVV10+SOC single point with band energies, 2 runs (8 atoms, 25 k-points): 89 s (bands at 11 k-points) and 3.5 min (with a search for the band edges over many further k-points) on 16 vCPUs.", "Together these used 2.1 vCPU-hours."]}}